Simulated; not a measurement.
{"step": "Ta(CH3)3Cl2* → Ta(CH2)(CH3)2Cl2* + H*", "covered_by": "Cl*, 10 in the cell, or 7.2 a nm²", "face": "Al₃Ta(110)", "about": "Part of a network of reactions for the thermal atomic layer deposition of Al3Ta on itself. The slab was cut from the crystal at rev-vdW-DF2's lattice (a = 3.846, c = 8.550 Å), and is 8.1 Å thick, with its lowest 57% of atoms held and Al outermost. In rev-vdW-DF2 it had the lowest surface energy of 23 endings of 9 low-index faces that aren't polar, each in its smallest cell, at chemical potentials midway between those of the film's equilibria with its two neighbouring solids. In rev-vdW-DF2's tests of this slab with Cl, CO and an adatom, a finer k-mesh than the energies' moved an energy of adsorption by up to 0.01 eV (0.7%), a wider cell (where the site was the same) by 0.01 eV (0.6%), and more held layers by 0.04 eV (2.3%), where the percentages are of those energies' mean size.", "method": "Plane-wave PAW DFT in our DFT code. rev-vdW-DF2 made the structures and vibrations, from starts that learned potentials proposed, and r²SCAN+rVV10, optB88-vdW and RPBE are single points on those structures. optB88-vdW is close kin to rev-vdW-DF2, so their agreement shows little. RPBE has no dispersion, so it binds large fragments too weakly, to the slab and to each other. A star marks what is adsorbed. Energies are electronic, with no zero-point energy unless they say so. PET-MAD ran with D3 dispersion. The slab is Al66Ta18, with its lowest 48 atoms held, in a cell of 1.40 nm² by 27.5 Å, with a dipole correction. Its k-mesh is 2×2 shifted for structures and 3×3 for energies, which are extrapolated from a Gaussian smearing of 0.2 eV. Each energy had a search for lower electronic states. rev-vdW-DF2's also tested for a magnet, and the other methods have spin only where it found one. In a bond or a structure the slab's atoms are marked (s) and the layer's (l), and z is from the slab's highest atom under the layer alone. Atoms count as bonded within 1.22 times the sum of their covalent radii plus 0.1 Å, and hollows of different stacking aren't told apart. Wavenumbers are with the slab held still, so by the reduced mass the stretch of a bond to one of its atoms is too low, by up to about half where that atom is much the lighter. The layer is held still too, so the stretch of a heavy atom's bond to one of its light atoms can be several times too low. The layer's copies are spectators, and whatever the equation names is added to them. Every structure has that same count, which stay whole on the slab but are arranged anew, and its energy is taken against the layer alone, as its own search arranged it, which needn't be the lowest way. What is added can squeeze the spectators into the rest of a small cell, which can cost more than on a wide face at this coverage. Only a metal atom that is added, bare or in a complex, may bond to spectators, and not if one of its ligands is their like. Any other bond to one counts as another species, and so as another step. Whether such a layer would form, or last at a process's temperature, isn't tested here. Each reactant and product is at its lowest found, in a cell of its own with the whole layer. But Ta(CH3)3Cl2* was sought by landing the free molecule, so a lower form may lie behind a barrier. A path may pass through such a form, and the values still count from the given one.", "the_layer_alone_in_rev-vdW-DF2": {"copies_by_their_bonds": {"Cl to 2 Al": 8, "Cl to 1 Al": 1, "Cl to 2 Al and 1 Ta": 1}, "it_rebuilds_the_face": "It moves atoms of the slab by up to about 1.4 Å."}, "search": "The learned potential PET-MAD began 18 scans and 40 guesses with the bonds half made, tried tops in 208 further arrangements of the spectators, and refined the lowest. DFT tried 3 of its lowest paths, and a lower one may exist. Moves between sites, of the spectators too, are taken to be faster than the step.", "known_errors": ["Against 15 barriers of small molecules on Ru, Rh, Ir and NiAl, derived from measurements (three are those of functionals that match molecular beams, one of them RPBE), the mean absolute error was 0.41 eV (46% of the mean size) in rev-vdW-DF2, 0.50 (55%) in r²SCAN+rVV10, 0.35 (39%) in optB88-vdW and 0.16 (18%) in RPBE. On average rev-vdW-DF2 put the 7 from the gas 0.56 eV (77%) too low, the 5 splittings on the surface 0.29 eV (31%) too low and the 3 recombinations 0.28 eV (22%) too high. In rev-vdW-DF2, 29 differences between them of over 0.2 eV (0.87 on average) were 58% off, and 86% had the right sign. So rev-vdW-DF2 missed our pass mark (0.2 eV and 25%, with differences under 50% off and 85% right in sign). RPBE met it. Trends between faces are barely tested. No measured case had a halogen, a precursor or a large ligand, or was on Mo or a silicide.", "In all 26 whole reactions that were checked against tabulated enthalpies (of metal halides, carbonyls and RuO₄), all four methods put the way from the gaseous precursor to the film too far uphill, by a mean 1.6 to 1.9 eV a molecule (47% to 57% of the mean size). Their spread doesn't show this error, and how it's shared among the steps is unknown.", "That check is of clean faces. Among spectators only two values were checked, water's binding among O on Ru and CO's barrier to burning among O on Rh (with 0.44 of a layer, against the measured 0.5), and the mean absolute error was 0.18 eV (20% of the mean size) in rev-vdW-DF2, 0.33 (37%) in r²SCAN+rVV10, 0.18 (21%) in optB88-vdW and 0.27 (30%) in RPBE. These are too few for a pass.", "A lower arrangement may exist. A fragment that is no step's reactant has seldom had such a start.", "Of 161 random states and tops on covered faces, a search twice as long from another seed found one lower by over 0.1 eV for 29 (18%), by 1.12 eV at most, and only a higher one for 25. It found one for 1 of the 2 that had none.", "In 14 random cases with no spin in the narrower cells, VASP's r²SCAN+rVV10 gave the saddles' heights over their two ends within 0.008 eV of this program's on average (1.0% of their mean size), and 0.04 eV at worst."], "outcome": "The top is a saddle that was converged on DFT's forces, with a negative curvature along its mode. DFT relaxations from its two sides gave the structures before and after it. Those could stop at 0.05 eV/Å, so either may be a shelf and no true minimum.", "top_above_the_reactants_eV": {"covered": {"rev-vdW-DF2": 1.7, "r²SCAN+rVV10": 1.78, "optB88-vdW": 1.74, "RPBE": 2.2, "range": "0.50 eV, 27% of their mean size (0.08 eV without RPBE)"}, "clean": {"r²SCAN+rVV10": 0.67, "optB88-vdW": 0.69, "RPBE": 1.32}}, "top_above_the_free_molecule_eV": {"covered": {"rev-vdW-DF2": 0.91, "r²SCAN+rVV10": 0.95, "optB88-vdW": 0.78, "RPBE": 2.43, "range": "1.65 eV, 130% of their mean size (0.17 eV without RPBE)", "signs": "agree"}, "clean": {"r²SCAN+rVV10": 0.1, "optB88-vdW": 0.03, "RPBE": 1.51}}, "rates": {"about": "By transition-state theory, at kT/h over the highest in free energy of the top and the two sides, with no tunnelling, diffusion or count of equivalent paths. Where two fragments meet, a constant is per site, and is to be multiplied by both coverages. The adsorbate's atoms vibrate harmonically on a rigid slab, with imaginary modes and those under 50 cm⁻¹ raised to that, which understates the entropy of what is loosely bound. They leave out the layer's own vibrations and the entropy of its arrangements. The products apart have no energy here, so no rise to them is counted.", "°C": [200, 300, 400], "forward": {"rev-vdW-DF2_zero_point_change_to_the_top_eV": -0.22, "rev-vdW-DF2_prefactor_over_the_top_at_300_°C_per_s": "3.9e+12", "log10_rate_constant_per_s": {"rev-vdW-DF2": [-3.2, -0.4, 1.6], "r²SCAN+rVV10": [-4.1, -1.2, 1.0], "optB88-vdW": [-3.7, -0.8, 1.3], "RPBE": [-8.6, -4.8, -2.2], "range": [5.4, 4.4, 3.8], "range_without_RPBE": [0.9, 0.8, 0.6]}}, "from_the_gas": {"about": "Of an ideal gas that is trapped at every collision, and then either leaves or takes this step, on 15 sites a nm². It assumes a free way to where the path begins, which may be a ready hole in the layer, so the real chance may be orders of magnitude lower.", "collisions_per_site_and_s_at_10_Pa": [4700.0, 4300.0, 3900.0], "log10_chance_per_collision_if_the_way_in_is_free": {"rev-vdW-DF2": [-13.1, -11.6, -10.4], "r²SCAN+rVV10": [-13.6, -11.9, -10.7], "optB88-vdW": [-11.8, -10.4, -9.5], "RPBE": [-29.3, -24.9, -21.8], "range": [17.5, 14.5, 12.3], "range_without_RPBE": [1.8, 1.5, 1.2]}}}, "in_rev-vdW-DF2": {"apart": {"Ta(CH3)3Cl2*": "Cl to 1 Al"}, "along_the_path": {"before": {"eV_against_the_top_on_the_structures_mesh": -1.69, "parting_C6–H7_Å": 1.1, "bonded": "Cl to 1 Al"}, "top": {"eV_against_the_top_on_the_structures_mesh": 0.0, "parting_C6–H7_Å": 1.97, "bonded": "H to 1 Ta; Cl to 1 Al"}, "after": {"eV_against_the_top_on_the_structures_mesh": -0.34, "parting_C6–H7_Å": 3.84, "bonded": "H to 1 Al and 1 Ta; Cl to 1 Al"}}, "at_the_top": {"bonds_to_the_slab_Å": {"H7–Ta(s)": [2.06], "Cl14–Al(s)": [2.3]}, "own_bonds_Å": {"Ta1–C2": 2.14, "Ta1–C6": 1.99, "Ta1–C10": 2.16, "Ta1–Cl14": 2.57, "Ta1–Cl15": 2.3}, "bader_charge_e": -0.87, "bader_charges_e": {"Ta1": 2.17, "C2": -0.46, "C6": -0.64, "C10": -0.45, "Cl14": -0.76, "Cl15": -0.55}, "work_function_eV": {"the_layer_alone": 5.3, "with_it": 5.4}, "wavenumbers_cm-1": "631i 20 33 44 51 63 78 96 108 129 157 190 197 235 250 261 270 358 395 441 491 504 570 573 611 631 638 649 668 813 1156 1165 1269 1362 1370 1373 1378 2910 2917 2986 2992 3011 3012 3017 3105", "to_the_nearest_spectators_Å": ["H8–Cl(l) 2.49", "H8–Cl(l) 2.51", "H9–Cl(l) 2.51"], "structure_Å": "Ta1 0.00 0.00 3.26; C2 2.12 -0.12 3.57; H3 2.61 -0.32 2.60; H4 2.37 -0.95 4.25; H5 2.54 0.82 3.98; C6 -0.73 -1.20 1.85; H7 -0.60 -0.72 -0.06; H8 -1.81 -1.23 1.69; H9 -0.25 -2.17 1.66; C10 -1.16 1.71 3.90; H11 -0.54 2.31 4.59; H12 -1.49 2.36 3.08; H13 -2.04 1.37 4.46; Cl14 0.67 1.67 1.43; Cl15 -0.52 -1.18 5.17; Ta(s) -0.68 -1.18 -2.06; Al(s) 0.71 1.01 -0.78; Cl(l) -3.22 0.74 1.11; Cl(l) -2.82 -3.51 1.38; Cl(l) 2.07 -2.89 1.08"}}, "notes": ["In RPBE the reactant lies above the free molecule at this structure, so barriers and rates from that state mean little there."], "notes_on_the_results": {"doubts": ["Ta(CH3)3Cl2*, with the layer, moves an atom of the slab by about 1.78 Å, so it doesn't simply lie on the face as that was cut.", "The top, with the layer, moves an atom of the slab by about 1.8 Å, so it doesn't simply lie on the face as that was cut.", "The top is taken against the reactant's rearranged layer too."]}, "run_times": ["a search for a fragment's layers with the learned potential PET-MAD (108 atoms): 2,797 s on 16 vCPUs (AMD EPYC).", "anneals by molecular dynamics, and relaxations with a learned potential, and not DFT (94 atoms): 126 s on one shared H100.", "relaxations with a learned potential, and not DFT (94 atoms): 1 s on one shared H100.", "rev-vdW-DF2 relaxation of a slab in our DFT code, 5 runs (94 atoms): 97 to 140 s each on 16 vCPUs (AMD EPYC).", "rev-vdW-DF2 single point on a slab in our DFT code, with a search for lower electronic states, 6 runs (94 to 109 atoms): 23 to 789 s each on 16 vCPUs (AMD EPYC, Intel Xeon).", "a search for a fragment's poses with the learned potential PET-MAD (99 atoms): 643 s on 16 vCPUs (AMD EPYC).", "a search for a step's saddles with the learned potential PET-MAD, 2 runs (99 to 109 atoms): 1,240 to 2,573 s each on 16 vCPUs (AMD EPYC).", "a search for a fragment's poses among spectators with the learned potential PET-MAD (109 atoms): 783 s on 16 vCPUs (AMD EPYC).", "rev-vdW-DF2 search for a saddle and its ends in our DFT code, with the learned potential PET-MAD choosing the steps (109 atoms): 1,226 s on 16 vCPUs (AMD EPYC).", "r²SCAN+rVV10 single point on a slab in our DFT code, with a search for lower electronic states, 3 runs (94 to 109 atoms): 230 to 404 s each on 16 vCPUs (AMD EPYC, Intel Xeon).", "optB88-vdW single point on a slab in our DFT code, with a search for lower electronic states, 3 runs (94 to 109 atoms): 78 to 192 s each on 16 vCPUs (Intel Xeon).", "RPBE single point on a slab in our DFT code, with a search for lower electronic states, 3 runs (94 to 109 atoms): 34 to 139 s each on 16 vCPUs (AMD EPYC, Intel Xeon).", "rev-vdW-DF2 force constants of an adsorbate by finite differences in our DFT code, 3 runs (109 atoms): 604 to 1,906 s each on 16 vCPUs (AMD EPYC, Intel Xeon)."]}